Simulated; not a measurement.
{"formula": "NdPdAs", "space_group": "P6_3/mmc", "property": "phonon-limited electrical resistivity", "method": {"name": "Harmonic phonons and their coupling to the electrons by linear response in r²SCAN, without spin–orbit coupling, and then the Boltzmann equation, whose result our own script scales to the converged plasma energy", "program": "our DFT code", "known_error": "In our tests it gave 0.35 to 1.6 times the measured resistivities of 37 compounds, and typically 0.85 times, but no crystal in those tests has 4f moments."}, "notes": ["The mesh of phonons stands for a supercell 13 Å wide. The electrons' smearing of 0.4 eV, with which the phonons were calculated, can hide a weak charge-density wave. For the sums over the Fermi surface, the phonons and their coupling were interpolated onto a much denser mesh.", "The resistivity that is given without an axis is the inverse of the conductivity's mean over directions, the mean free path is a mean too, and the plasma energy a root mean square.", "The wire is a square one along the best of three directions at right angles, whose walls scatter every electron diffusely. Wires in other directions may differ: in our two tests on cubic metals, they gave up to 7% more in NiAl, and about twice as much in ReO₃.", "The 4f moments of Nd, which would scatter the carriers too, are left out.", "In our tests on 20 superconductors, λ in r²SCAN was typically 1.5 times the value inferred from experiment.", "The remaining notes are on the crystal's structure and ground state.", "Nd is calculated as trivalent, with its 4f electrons held in the core, so their moment and levels are left out. Its PAW file is pslibrary's, regenerated with an added f projector that was set by agreement with VASP."], "caution": "Some of these results are doubtful; see the notes after them.", "values": {"resistivity_300K_microohm_cm": 89, "resistivity_by_axis_300K_microohm_cm": {"a": 68, "c": 250}, "resistivity_rise_300K_percent_per_K": 0.35, "resistivity_77K_microohm_cm": 18, "resistivity_of_8nm_wire_along_best_of_three_axes_300K_microohm_cm": 120, "current_weighted_mean_free_path_300K_nm": 9.9, "drude_lifetime_300K_fs": 14, "electronic_thermal_conductivity_by_wiedemann_franz_300K_W_per_m_K": 8.2, "plasma_energy_eV": 2.0, "plasma_energy_by_axis_eV": {"a": 2.2, "c": 1.2}, "root_mean_square_fermi_speed_1e6_m_per_s": 0.33, "states_of_both_spins_at_fermi_level_per_eV_per_atom": 0.3, "electron_phonon_coupling_lambda": 0.3, "transport_electron_phonon_coupling": 0.34, "phonon_energy_below_which_half_of_the_transport_coupling_lies_meV": 11, "phonon_energy_below_which_half_of_the_resistivity_at_77K_lies_meV": 11}, "structure": {"cell": {"a": 4.353, "c": 7.852}, "sites": [["Nd", "2a", 0, 0, 0], ["Pd", "2c", "1/3", "2/3", 0.25], ["As", "2d", "1/3", "2/3", 0.75]], "relaxed_in": "r²SCAN", "starting_structure": "a calculated one from the Materials Project"}, "ground_state": {"method": "r²SCAN", "program": "our DFT code", "energy_above_hull_meV_per_atom": 0, "magnetic_order_without_4f_moments": "none"}, "notes_on_the_results": {"notes": ["In μΩ cm, the resistivity is 1207 times the transport coupling, λ_tr, over the square of the plasma energy in eV, times 0.98 for how fully 300 K excites the phonons, and times 0.86 for the rest: the current favours the states that scatter least, and the bands change within kT of the Fermi level. The rise with temperature and the value at 77 K are by Ziman's formula, which at 77 K lay 10 to 80% above the full Boltzmann equation in our tests.", "The mean free path isn't scaled to the converged plasma energy, and its convergence with the mesh for the Fermi surface wasn't checked. With an eighth of the points on the mesh for the Fermi surface, the resistivity comes out within 1%, and the wire's differs by under 1%. The full mesh's density of states is within 3% of the converged one. The phonons' own mesh wasn't refined. At q = (0.5, 0, 0) and q = (0.5, 0, 0.5) in the reciprocal axes of the cell that is given, where a distortion would double the primitive cell, the phonons are merely interpolated, so an instability there could be missed."]}, "run_times": {"this_property": ["Our DFT code, r²SCAN single point, 2 runs (6 atoms): 4 s (81 k-points) and 11 s (1,008 k-points) on 4 vCPUs (Intel Xeon).", "Our DFT code, r²SCAN relaxation (6 atoms, 405 k-points, 2 steps): 10 s on 4 vCPUs (Intel Xeon).", "Our DFT code, r²SCAN DFPT electron–phonon coupling with its ground state, Boltzmann resistivity and Eliashberg equations (6 atoms, 486 k-points, 18-point q-mesh, 9,216-point fine k- and q-mesh): 8.3 min on 60 vCPUs (Intel Xeon).", "Together these used 8.3 vCPU-hours."]}}